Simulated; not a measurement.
{"material": "amorphous Si₇₃Al₂₇ oxynitride with 43% N", "nominal_atomic_percent": {"Al": 10.65, "N": 26.04, "O": 34.51, "Si": 28.8}, "how_its_cells_were_made": "The learned potential PET-MAD-S 1.6 cooled 6 melts of about 104 atoms (starting temperature 3900 to 4300 K) at 85 to 94 K/ps, with its pressure corrected to DFT's, to 45% of their starting temperature, and then to 300 K in a few ps. VASP, in r²SCAN+rVV10 without spin, then relaxed each glass's atoms and volume at 0 K. Springs kept the hot anions from pairing. So fast a quench leaves more disorder than a real glass has, and the composition may really crystallise or unmix.", "cell": "Number 4 of 6. One cell's values scatter about the glass's.", "atoms_in_the_cell": {"Al": 11, "N": 27, "O": 36, "Si": 30}, "structure": {"method": "A learned potential's quench, last relaxed in r²SCAN+rVV10 by our DFT code.", "cubic_cell_side_angstrom": 10.758, "positions_angstrom": {"Al": [[2.76, 9.31, 5.12], [4.83, 3.25, 4.73], [5.68, 9.18, 5.98], [3.51, 0.83, 6.13], [7.36, 4.5, 10.75], [0.38, 0.62, 5.73], [1.35, 3.95, 9.55], [6.52, 10.41, 0.85], [7.74, 7.83, 10.52], [2.55, 5.12, 4.16], [5.08, 8.0, 0.55]], "N": [[7.34, 1.35, 0.82], [6.07, 7.32, 9.91], [7.8, 3.93, 1.68], [4.52, 4.12, 6.35], [3.89, 6.37, 4.79], [10.27, 2.33, 5.61], [6.12, 8.06, 4.49], [9.62, 0.76, 9.47], [6.05, 10.53, 2.73], [4.8, 6.9, 2.12], [0.46, 7.73, 1.01], [8.81, 6.63, 5.32], [3.54, 0.95, 2.64], [3.19, 4.03, 9.05], [10.1, 5.64, 2.12], [8.3, 8.78, 3.62], [8.62, 1.72, 3.28], [2.1, 0.29, 4.92], [8.34, 3.3, 9.71], [0.11, 7.84, 3.9], [3.15, 7.35, 0.18], [10.03, 1.88, 0.86], [3.5, 3.63, 3.52], [6.86, 10.42, 5.38], [0.02, 3.7, 8.19], [10.04, 10.16, 2.23], [0.73, 5.6, 10.32]], "O": [[7.59, 6.2, 2.98], [7.46, 2.42, 5.56], [1.47, 7.85, 8.92], [9.09, 8.74, 9.86], [1.03, 1.24, 7.24], [6.22, 0.97, 7.52], [4.82, 6.76, 7.35], [5.91, 8.99, 7.72], [1.38, 2.27, 10.11], [8.59, 6.15, 10.71], [6.39, 10.41, 9.84], [3.84, 8.98, 3.62], [10.14, 10.19, 5.0], [6.47, 5.61, 5.63], [1.88, 8.55, 6.34], [0.05, 6.96, 6.84], [8.84, 4.19, 4.18], [6.96, 8.69, 1.05], [5.72, 4.44, 10.24], [0.92, 10.42, 0.03], [4.3, 2.6, 0.71], [5.8, 2.62, 2.97], [3.38, 4.79, 0.84], [4.12, 9.9, 6.1], [1.79, 9.84, 2.42], [7.43, 6.89, 7.68], [0.71, 1.52, 3.0], [0.83, 5.56, 4.67], [10.65, 9.51, 7.82], [4.99, 1.59, 5.3], [2.0, 3.6, 6.53], [8.4, 4.55, 7.22], [8.17, 10.08, 7.83], [2.13, 6.18, 2.61], [4.53, 9.69, 0.94], [3.62, 1.81, 7.51]], "Si": [[9.17, 3.78, 8.38], [8.66, 1.79, 10.56], [6.68, 10.4, 8.33], [10.56, 6.71, 5.25], [7.33, 2.35, 2.2], [0.59, 9.52, 1.33], [4.42, 10.25, 2.46], [7.72, 7.3, 4.14], [6.49, 1.18, 5.92], [9.98, 1.15, 2.36], [0.6, 2.78, 6.87], [3.4, 6.27, 1.42], [4.68, 7.42, 3.7], [8.89, 2.65, 4.72], [1.99, 0.56, 3.23], [8.61, 4.94, 2.75], [3.4, 3.4, 7.46], [1.63, 7.11, 10.33], [6.93, 9.73, 3.86], [4.86, 5.73, 6.08], [0.55, 6.76, 2.64], [10.17, 6.15, 0.49], [0.29, 1.16, 10.42], [0.83, 8.23, 7.5], [7.84, 5.88, 6.48], [5.99, 7.38, 8.3], [4.2, 3.94, 10.46], [4.16, 2.55, 2.34], [9.43, 9.94, 8.82], [9.88, 9.29, 3.72]]}}, "density": {"method": "The volume that VASP's r²SCAN+rVV10 gave after the learned potential's quench.", "known_error": "It was 4% from the measured density (root mean square) in 45 oxide glasses and dense films.", "g_per_cm3": 2.79}, "thermal_conductivity": {"method": "Calculated by the harmonic theory of Allen and Feldman, in r²SCAN+rVV10 without spin, by our plane-wave PAW DFT code. That relaxed the cell's atoms again at its volume, to 0.003 eV/Å, and found its force constants by perturbation theory, at 500 eV and Γ. They were interpolated to 4×4×4 wavevectors, with the long-ranged forces of the Born charges. A mode's diffusivity sums its couplings to the others by the heat flux, and we gave that sum's delta function a Gaussian's standard deviation of 1.6 meV, which is four spacings of the lower half of the modes. The modes have Bose–Einstein statistics, and the structure is frozen at every temperature. Anharmonicity, the long free paths of sound waves, any electrons' heat and a film's interfaces are left out.", "known_error": "It usually reads low, and it failed its check on films. For about 55 bulk oxide glasses at room temperature, it gave a median 0.8 of the measured value, and 0.65 to 1.1 for eight in ten. About a quarter of those were measured as diffusivities, which we multiplied by our own heat capacities. For 19 oxide and nitride films the median was 0.8 too, but that range was 0.5 to 1.6, and it predicted the changes between one laboratory's films no better than assuming none. In–Zn and In–Ga–Zn oxides read 0.45 to 0.75, and no oxide of Hf or Zr could be checked. Other temperatures are nearly unchecked, and the cold values can be much lower still, as Si₃N₄'s was at 100 K.", "at_300_k_w_per_m_k": 1.15, "along_x_y_and_z_at_300_k_w_per_m_k": [1.13, 1.11, 1.21], "by_temperature_w_per_m_k": {"100 K": 0.466, "150 K": 0.718, "200 K": 0.906, "250 K": 1.04, "300 K": 1.15, "400 K": 1.29, "500 K": 1.38, "600 K": 1.43}}, "dielectric_response": {"method": "Perturbation theory in r²SCAN+rVV10 by our DFT code, on a shifted 2×2×2 mesh, with the ions' part from the harmonic modes at Γ. One soft mode can dominate that part in a cell.", "known_error": "These weren't themselves checked against measurements. In 356 oxide cells both constants were a median 2% above those of a method in VASP, whose static constant erred by about 25% against measured oxides. That one was 1.6 to 1.8 times too high for five of nine films with much La or Zr, and only 0.4 to 0.6 of the four highest measured constants, those of Nb₂O₅, SrTa₂O₆, LaLuO₃ and a bismuth borate.", "electronic_dielectric_constant": 3.09, "static_dielectric_constant": 7.31, "mean_born_charges_e": {"Al": 2.78, "N": -2.17, "O": -1.87, "Si": 3.17}}, "run_times": ["r²SCAN+rVV10 relaxation, perturbation theory with a field and Allen–Feldman sums in our DFT code (104 atoms): 374 s on 16 vCPUs (AMD EPYC)."]}